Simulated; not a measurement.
{"subject": "Diffusion of one Pd adatom on two layers of pseudomorphic Pd on W(110)", "series": ["Adatoms on two layers of pseudomorphic Pd on W(110), in which the adatom changes", "Pd adatoms on W(110), with a pseudomorphic cap beneath them, in which the cap changes"], "substrate": "The cell has Pd₃₂W₄₈ and one adatom, in 10.95 × 10.95 Å at 109°, and is 24.4 Å high. It was cut from the bcc crystal (a = 3.162 Å in r²SCAN+rVV10), with close-packed rows along x, and its lowest 32 atoms are held. The added element's arrangement is a chosen model, begun on the sites that continue the metal's own stacking, and wasn't compared with others, such as mixed, clustered or misfitted ones. The clean slab was relaxed in each semilocal method, also from one random shake, after which it distorted by up to 0.73 Å in r²SCAN+rVV10 (which lowers the cell by 0.82 eV). Each method keeps its own lowest structure, and the others' began from r²SCAN+rVV10's. No other reconstruction was tried, whatever the real face does.", "method": {"r²SCAN+rVV10": "Plane-wave PAW in the DFT code, with a cutoff of 450 eV (the middle of a smooth one), 3 × 3 k-points centred on Γ, Gaussian smearing of 0.15 eV extrapolated to zero, and a dipole correction. Spin is collinear, with a free moment. Each site and saddle is converged to 0.03 eV/Å on DFT's own forces, and each saddle's DFT curvature along its path is negative or nearly zero, unless a doubt says otherwise. Forces had an SCF tolerance of 1e-6 eV an atom, which is looser than the default. Each energy had the default, and the program's search for lower electronic states.", "PBEsol": "Converged in the same way at its own lattice constant (-0.2%), with a cutoff of 420 eV. Its points began at r²SCAN+rVV10's, and it had no search of its own for other sites or paths.", "RPBE": "Converged in the same way at its own lattice constant (+1.1%), with a cutoff of 420 eV. Its points began at r²SCAN+rVV10's, and it had no search of its own for other sites or paths.", "search": "The learned potential PET-MAD-S v1.6.0, corrected to this case's 42 r²SCAN+rVV10 points, proposed the structures. From 9 unlike places it found 2 sites and traced 4 paths between sites, and 6 exchanges with one surface atom, of which DFT followed the lowest if it came within about 0.6 eV of the hops. Every energy here is DFT's, but which sites a saddle joins, and the stability of each point in other directions, rest on that corrected potential.", "left_out": "The energies have no zero-point or thermal part, and no spin–orbit coupling. The cell is neutral, and the surface has no defects but those named."}, "known_errors": ["No measurement on a strained, capped, alloyed or partly covered metal was compared. Against 87 measured barriers on flat faces, mostly of metals, r²SCAN+rVV10's median error is 26% (0.08 eV), more often too high than too low, which misses our mark of 20%. Between cases that share an adatom or a substrate and differ by over 0.1 eV, it has the right order in 169 of 186 pairs, with a mean error of 47% of the mean difference. The measurements have errors too, and those of different laboratories sometimes differ severalfold. On the 67 that all three have, the median errors are 25% in r²SCAN+rVV10, 26% in PBEsol and 19% in RPBE.", "Against 26 measured adsorption energies of metal atoms, nearly all on metals, r²SCAN+rVV10's median error is 26% (0.53 eV; always guessing the measured median gives 15%), and it binds too strongly in 21. That misses our mark of 10%.", "A harder search from other starts, begun on another potential, was made for 24 random cases of this sort. It changed none of 31 barriers by over 0.03 eV, and 2 more had a value in only one of the searches. Rearranged structures are only met by chance, and it met one over 0.1 eV below the usual search's lowest in 1 of those cases. In one its lowest site was 1.6 eV (20%) higher.", "In 15 random cases on flat metals, two more layers with a finer k-mesh and more vacuum changed barriers by a mean of 0.01 eV (2% of their mean size) and at most 0.03 eV, and adsorption energies by a mean of 0.04 eV (1% or less of their mean size) and at most 0.14 eV. In 1 case the larger cell gave no barrier. In one more the two cells' lowest sites were unlike structures, 2.8 eV apart.", "In 11 random cases on flat metals, a wider cell changed barriers by a mean of 0.01 eV (3% of their mean size) and at most 0.07 eV, and adsorption energies by a mean of 0.04 eV (1% of their mean size) and at most 0.11 eV. In one more the two cells' lowest sites were unlike structures, 1.1 eV apart."], "meanings": "An adsorption energy is from the clean slab and the free atom, and is negative where the atom binds. A barrier for hopping is the highest saddle on the lowest route that was found from the adatom's lowest site to a copy of it, less that site's energy. A structure counts as rearranged, and not as a site, if an atom of the slab has left its place, or if the adatom lies over 2 Å below where it would touch the slab from above (by covalent radii). In an exchange the adatom takes a surface atom's place, and that atom becomes the adatom. Its barrier also counts from the lowest site.", "doubts": ["Some of these results are doubtful; see the notes after them."], "energies_eV": {"barrier for hopping, in the easiest direction": {"r²SCAN+rVV10": 0.47, "PBEsol": 0.526, "RPBE": 0.394}, "barrier for exchange with a surface atom": {"r²SCAN+rVV10": 0.907, "PBEsol": 0.926, "RPBE": 1.007}, "adsorption energy": {"r²SCAN+rVV10": -3.484, "PBEsol": -3.521, "RPBE": -2.393}}, "agreement_between_methods": ["The barrier for hopping spans 0.132 eV among these 3 methods, or 28% of their mean size.", "The adsorption energy spans 1.128 eV among these 3 methods, or 36% of their mean size.", "Of the easiest hop and exchange, the easiest hop is lower in r²SCAN+rVV10, PBEsol and RPBE.", "They agree on the sign of each energy that more than one of them gives."], "rates_per_second": {"about": "At 25, 100, 250 and 400 °C, for crossing one copy of that saddle from the site that its barrier counts from, by transition-state theory with no tunnelling or recrossing. Every method takes r²SCAN+rVV10's prefactors, which treat the adatom alone, on a held slab, as a quantum harmonic oscillator. The prefactors haven't been checked against measurements, and an error of 0.1 eV in a barrier changes a rate 49-fold at 25 °C and 5.6-fold at 400 °C.", "hopping, in the easiest direction": {"prefactor": "2.8e12, 2.8e12, 2.8e12, 2.8e12 (from vibrations of 2.8, 3.6 and 4.2 THz at the site, and 3.3 and 4.7 THz across the saddle)", "r²SCAN+rVV10": "3.2e4, 1.3e6, 8.4e7, 8.5e8", "PBEsol": "3.6e3, 2.2e5, 2.4e7, 3.3e8", "RPBE": "6.2e5, 1.3e7, 4.5e8, 3.2e9", "fastest_over_slowest": "1.7e2, 61, 19, 9.7"}, "exchange with a surface atom": {"prefactor": "2.8e12, 2.8e12, 2.8e12, 2.8e12 (assumed to be that for hopping in the easiest direction, so these rates may be tenfold off or more)", "r²SCAN+rVV10": "1.3e-3, 1.6e0, 5.2e3, 4.6e5", "PBEsol": "6.3e-4, 8.8e-1, 3.4e3, 3.3e5", "RPBE": "2.7e-5, 7.1e-2, 5.6e2, 8.1e4", "fastest_over_slowest": "49, 22, 9.2, 5.6"}}, "routes_in_r²SCAN+rVV10": {"barrier for hopping, in the easiest direction": "Routes of this height span the whole plane. On the corrected potential one of them has 2 moves, of 0.7 and 2.2 Å, and advances by (-2.7, 0.0) Å.", "barrier for exchange with a surface atom": "On the corrected potential the Pd atom that is pushed out ends 3.2 Å from where the adatom was, along [001]."}, "sites_and_saddles_in_r²SCAN+rVV10": {"lowest site": {"place": "a long bridge (the lattice's own site)", "nearest_neighbours_A": "2 Pd at 2.57, 2 Pd at 2.66", "height_over_the_clean_slab's_outermost_atom_A": 1.69, "most_displaced_atom_of_the_slab": "Pd, by 0.47 Å", "adatom's_Bader_charge_e": 0.01, "adatom's_Hirshfeld_moment_muB": 0.0, "change_in_the_work_function_eV": -0.25, "atoms_around_the_adatom_A": "Pd 0.00 0.00 0.00; Pd 1.22 1.55 -1.64; Pd -1.22 -1.47 -1.72; Pd 1.59 -1.26 -1.71; Pd -1.63 1.36 -1.61; Pd -0.24 0.24 -3.80"}, "saddle of the hop": {"energy_over_the_lowest_site_eV": 0.47, "place": "a short bridge", "nearest_neighbours_A": "2 Pd at 2.51, 1 Pd at 3.01", "height_over_the_clean_slab's_outermost_atom_A": 1.9, "most_displaced_atom_of_the_slab": "Pd, by 0.30 Å", "adatom's_Bader_charge_e": 0.03, "adatom's_Hirshfeld_moment_muB": 0.13, "cell's_moment_muB": 0.32, "change_in_the_work_function_eV": -0.32, "adatom's_rough_share_of_the_motion_along_the_path": 0.93, "atoms_around_the_adatom_A": "Pd 0.00 0.00 0.00; Pd 0.65 -1.44 -1.95; Pd -0.64 1.34 -2.02; Pd 2.11 1.11 -1.83; Pd -2.07 -1.30 -1.80; Pd -3.33 1.16 -1.90; Pd 3.35 -1.36 -1.86"}, "saddle of the exchange": {"energy_over_the_lowest_site_eV": 0.907, "nearest_neighbours_A": "1 Pd at 2.41, 1 Pd at 2.48, 2 Pd at 2.53, 1 Pd at 2.84", "height_over_the_clean_slab's_outermost_atom_A": 0.72, "most_displaced_atom_of_the_slab": "Pd, by 1.42 Å, with its neighbours 1 Pd at 2.41, 1 Pd at 2.48, 2 Pd at 2.53, 1 Pd at 2.84 Å", "adatom's_Bader_charge_e": -0.06, "adatom's_Hirshfeld_moment_muB": 0.0, "change_in_the_work_function_eV": -0.03, "adatom's_rough_share_of_the_motion_along_the_path": 0.46, "atoms_around_the_adatom_A": "Pd 0.00 0.00 0.00; Pd -1.40 -1.97 0.00; Pd -1.39 1.93 -0.72; Pd 1.77 1.68 -0.65; Pd 2.09 -1.22 -0.76; Pd 0.22 0.42 -2.80; Pd 0.45 -3.53 -0.76; Pd -2.52 0.30 -2.82; Pd 1.01 -2.19 -2.98; Pd -3.67 -1.30 -0.72; Pd -1.72 -2.32 -2.80; Pd 2.97 0.38 -2.86; Pd 0.46 4.07 -0.72; Pd -3.93 1.30 -0.64"}, "other site 1": {"energy_over_the_lowest_site_eV": 0.079, "nearest_neighbours_A": "2 Pd at 2.56, 1 Pd at 2.67, 1 Pd at 2.69", "height_over_the_clean_slab's_outermost_atom_A": 1.7, "most_displaced_atom_of_the_slab": "Pd, by 0.70 Å", "adatom's_Bader_charge_e": 0.02, "adatom's_Hirshfeld_moment_muB": 0.0, "change_in_the_work_function_eV": -0.25, "atoms_around_the_adatom_A": "Pd 0.00 0.00 0.00; Pd -1.12 -1.55 -1.70; Pd 1.09 1.57 -1.70; Pd 1.71 -1.21 -1.66; Pd -1.70 1.20 -1.70; Pd 0.19 -0.13 -3.82"}}, "clean_surface": {"work_function_eV": {"r²SCAN+rVV10": 5.3, "PBEsol": 5.34, "RPBE": 5.05}, "top_layer's_d_band_centre_from_the_Fermi_level_eV": {"r²SCAN+rVV10": {"Pd": -1.64}}}, "free_atom": {"moment_muB": {"r²SCAN+rVV10": 0.0, "PBEsol": 0.0, "RPBE": 0.0}}, "notes_on_the_results": {"doubts": ["At the other site 1 an atom far from the adatom has moved by 0.7 Å, so its energy probably depends on the cell's size."]}, "run_times": ["r²SCAN+rVV10 relaxation of a bulk metal in the DFT code (1 atoms): 9 s on 8 vCPUs (AMD EPYC).", "r²SCAN+rVV10 relaxation of a clean slab (80 atoms): 687 s on 16 vCPUs (AMD EPYC).", "search for sites and paths on the learned potential PET-MAD-S v1.6.0 (81 atoms): 786 s on 8 vCPUs (AMD EPYC).", "r²SCAN+rVV10 single points that steer the search in the DFT code, 12 runs (81 atoms): 284 to 2,118 s each on 16 vCPUs (AMD EPYC, AMD EPYC 9755, Intel Xeon, Intel Xeon 6975P-C).", "search for sites and paths on the learned potential PET-MAD-S v1.6.0, corrected to the DFT points so far, 5 runs (81 atoms): 299 to 840 s each on 8 vCPUs (AMD EPYC, Intel Xeon).", "r²SCAN+rVV10 points that settle a minimum, and its search for lower states, in the DFT code, 2 runs (81 atoms): 788 to 826 s each on 16 vCPUs (AMD EPYC).", "r²SCAN+rVV10 points that settle a saddle, and its search for lower states, in the DFT code, 5 runs (81 atoms): 976 to 2,760 s each on 16 vCPUs (AMD EPYC, Intel Xeon).", "r²SCAN+rVV10 single point of a clean slab, with the search for lower states, in the DFT code (80 atoms): 853 s on 16 vCPUs (Intel Xeon).", "r²SCAN+rVV10 states of a free atom in the DFT code (1 atoms): 108 s on 8 vCPUs (AMD EPYC).", "r²SCAN+rVV10 single points for the adatom's vibrations in the DFT code, 2 runs (81 atoms): 625 to 1,609 s each on 16 vCPUs (AMD EPYC 9755).", "PBEsol relaxation of a bulk metal in the DFT code (1 atoms): 8 s on 8 vCPUs (AMD EPYC).", "PBEsol relaxation of a clean slab, 2 runs (80 atoms): 37 to 344 s each on 16 vCPUs (AMD EPYC).", "PBEsol single point of a clean slab, with the search for lower states, in the DFT code (80 atoms): 393 s on 16 vCPUs (Intel Xeon).", "PBEsol states of a free atom in the DFT code (1 atoms): 14 s on 8 vCPUs (AMD EPYC).", "PBEsol points that settle a minimum, and its search for lower states, in the DFT code, 2 runs (81 atoms): 519 to 721 s each on 16 vCPUs (AMD EPYC).", "PBEsol points that settle a saddle, and its search for lower states, in the DFT code, 2 runs (81 atoms): 442 to 512 s each on 16 vCPUs (AMD EPYC).", "RPBE relaxation of a bulk metal in the DFT code (1 atoms): 7 s on 8 vCPUs (AMD EPYC).", "RPBE relaxation of a clean slab, 2 runs (80 atoms): 62 to 407 s each on 16 vCPUs (AMD EPYC).", "RPBE single point of a clean slab, with the search for lower states, in the DFT code (80 atoms): 805 s on 16 vCPUs (AMD EPYC 9755).", "RPBE states of a free atom in the DFT code (1 atoms): 18 s on 8 vCPUs (AMD EPYC).", "RPBE points that settle a minimum, and its search for lower states, in the DFT code, 2 runs (81 atoms): 832 to 865 s each on 16 vCPUs (AMD EPYC).", "RPBE points that settle a saddle, and its search for lower states, in the DFT code, 2 runs (81 atoms): 841 to 1,720 s each on 16 vCPUs (AMD EPYC, Intel Xeon)."]}